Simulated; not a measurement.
{"formula": "MnWO4", "space_group": "P2/c", "property": "relaxed structure and ground state", "method": {"name": "LAK", "program": "VASP 6.6.1", "in_general": "The crystal is relaxed with density functional theory in VASP, a plane-wave PAW code, using LAK, a meta-GGA functional, with spin. DFT starts from a learned potential's guess (PET-MAD or PET-OMat) where that lies near the starting structure, and from the starting structure too where the guess goes far. A few collinear magnetic orders are tried wherever a moment survives, and the relaxation keeps the starting symmetry unless such an order lowers it. All this is at 0 K, for perfectly ordered crystals, without zero-point energy, spin–orbit coupling, a Hubbard U or long-range dispersion forces. VASP gives the energies, forces and stresses, and our own optimiser moves the atoms and the cell, with the stress corrected for the finite cutoff."}, "values": {"volume_Å3_per_atom": 11.73, "density_g_per_cm3": 7.14, "formation_energy_eV_per_atom": -2.421, "band_gap_eV": 2.23, "least_direct_gap_eV": 2.31, "magnetic_order": "antiferromagnetic", "net_spin_moment_μB_per_formula_unit": 0.0, "largest_atomic_spin_moment_μB": 4.15}, "structure": {"cell": {"a": 4.825, "b": 5.817, "c": 5.016, "beta": 90.88}, "sites": [["Mn", "2e", 0, 0.1832, 0.25], ["W", "2f", 0.5, 0.6823, 0.25], ["O", "4g", 0.2484, 0.1262, 0.6034], ["O", "4g", 0.2887, 0.3959, 0.0566]], "relaxed_in": "LAK", "starting_structure": "a measured one from the Crystallography Open Database", "before_relaxation": {"space_group": "P2/c", "cell": {"a": 4.828, "b": 5.761, "c": 4.997, "beta": 91.14}, "sites": [["Mn", "2e", 0, 0.1849, 0.25], ["W", "2f", 0.5, 0.68, 0.25], ["O", "4g", 0.25, 0.125, 0.608], ["O", "4g", 0.289, 0.398, 0.059]]}}, "measured": ["Measured at an unlisted temperature: a = 4.828 Å, b = 5.761 Å, c = 4.997 Å and β = 91.14° (Zeitschrift für Kristallographie 207, 193, 1993; COD 9013908). The relaxed volume is 1.3% larger. In the measured cell, the relaxed fractional coordinates put every atom within 0.03 Å of its measured place."], "notes_on_the_results": {"notes": ["Relaxed MnWO₄: space group P2/c, 12 atoms in the primitive cell, 11.73 Å³ per atom, 7.14 g/cm³", "Neighbours: Mn has 6 O (2 at 2.11, 2 at 2.15 and 2 at 2.29 Å) [MnO₆ octahedron, angles 76 to 108°]. W has 6 O (2 at 1.80, 2 at 1.91 and 2 at 2.17 Å) [WO₆ octahedron, uneven bonds, angles 73 to 103°]. O1 has 1 W at 1.80 Å and 2 Mn at 2.15 and 2.29 Å. O2 has 2 W at 1.91 and 2.17 Å and 1 Mn at 2.11 Å. The shortest W–W distance is 3.28 Å, Mn–Mn 3.29 Å and Mn–W 3.54 Å.", "Formation energy: −2.421 eV per atom, from antiferromagnetic δ-Mn (space group Im-3m, not its usual form), bcc W (space group Im-3m) and O₂ molecules.", "Magnetism: antiferromagnetic, with no net moment. Spins are parallel out to 4.46 Å, and opposed in all of the Mn–Mn pairs at 4.83 Å and in none at 5.02 Å. The spins form alternating (100) layers, 4.8 Å apart. The moments within atomic spheres, whose radii are about 0.4 of each atom's shortest bond and so grow with it, are Mn ±4.15 μB.", "This is the lowest state found from 12 collinear starts. On the structure relaxed from parallel spins, rougher runs with fewer k-points give the states these energies in meV per Mn, by the share of Mn–Mn pairs that are opposed: this order (none at 3.29 Å, none at 4.46 Å, all at 4.83 Å and half at 5.81 Å), −15.8; none at 3.29 Å, all at 4.46 Å, all at 4.83 Å and all at 5.81 Å, −11.2; half at 3.29 Å, half at 4.46 Å, none at 4.83 Å and 3/4 at 5.81 Å, −8.8; all at 3.29 Å, none at 4.46 Å, all at 4.83 Å and half at 5.81 Å, −6.9; parallel, 0. With the full k-points, and relaxed only where that promised a gain, this state lies 13.7 meV per Mn below parallel spins. Relaxing this order promised next to no gain, so its structure is the one to which the parallel start relaxed. The list leaves out further states, from −6.8 up.", "Band gap (LAK): 2.23 eV, indirect. The least direct gap is 2.31 eV. That is in the zone of the magnetic cell, which is twice as large as the crystal's primitive cell and folds its bands."]}, "run_times": {"this_calculation": ["VASP, LAK single point, 14 runs (spin-polarised, light settings): from 2.6 min (12 atoms, 36 k-points) to 28 min (24 atoms, 16 k-points) on 4 vCPUs, summing to 2.5 h.", "VASP, LAK single point, 5 runs (spin-polarised): from 6.2 min (24 atoms, 18 k-points, light settings) to 17 min (24 atoms, 72 k-points) on 16 vCPUs, summing to 53 min.", "The learned potential PET-OMat, finite-difference Hessian to precondition DFT's relaxation (12 atoms): 9 s on 4 vCPUs (AMD EPYC).", "VASP, LAK relaxation (12 atoms, 36 k-points, spin-polarised, 5 steps): 8.9 min on 16 vCPUs (AMD EPYC).", "VASP, LAK single point with band energies (24 atoms, 72 k-points, bands at 175 k-points, spin-polarised): 75 min on 16 vCPUs (AMD EPYC).", "Together these used 47 vCPU-hours."]}}